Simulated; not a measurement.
{"formula": "NdZnIn", "space_group": "P6_3/mmc", "property": "plasma frequency and Fermi velocity", "method": {"name": "r²SCAN", "program": "Our DFT code and BoltzTraP2 26.3.1", "known_error": "In our tests on 28 metals, its plasma frequencies missed the measured ones by 13% in the median and were mostly too high, most of all in the magnets Fe and FeSn, at 1.7 and 2.6 times the measured."}, "notes": ["BoltzTraP2 interpolated the bands from 5220 irreducible k-points. The sums over the Fermi surface are at 300 K, without spin–orbit coupling. The plasma frequency is Drude's, unscreened. All electrons are taken to have one mean free path λ, which isn't calculated. Correlations that make electrons heavier are left out.", "The remaining notes are on the crystal's structure and ground state.", "Nd is calculated as trivalent, with its 4f electrons held in the core, so their moment and levels are left out. Its PAW file is pslibrary's, regenerated with an added f projector that was set by agreement with VASP."], "caution": "The crystal's structure or ground state is in some doubt; see the notes after the results.", "structure": {"cell": {"a": 4.679, "c": 7.74}, "sites": [["Nd", "2a", 0, 0, 0], ["Zn", "2c", "1/3", "2/3", 0.25], ["In", "2d", "1/3", "2/3", 0.75]], "relaxed_in": "r²SCAN", "starting_structure": "a calculated one from the Materials Project"}, "values": {"plasma_frequency_eV": 3.2, "rms_fermi_velocity_1e5_m_per_s": 4.29, "resistivity_times_mean_free_path_1e-16_ohm_m2": 25.7, "lowest_plasma_frequency_eV": 2.0, "highest_plasma_frequency_eV": 3.66, "resistivity_times_mean_free_path_along_best_axis_1e-16_ohm_m2": 21.2, "resistivity_times_mean_free_path_along_worst_axis_1e-16_ohm_m2": 45.4}, "ground_state": {"method": "r²SCAN", "program": "our DFT code", "energy_above_hull_meV_per_atom": 0, "magnetic_order_without_4f_moments": "none"}, "notes_on_the_results": {"notes": ["The plasma frequency is 3.66 eV in the ab plane and 2.00 along c, with a root mean square of 3.20. On their own k-mesh, these sums have 0.52 states per eV and atom at the Fermi level.", "The resistivity times λ is 21.2 × 10⁻¹⁶ Ω m² in the ab plane and 45.4 along c, with a harmonic mean of 25.7.", "The remaining notes are on the crystal's structure and ground state.", "Learned potentials relaxed some other structures of this formula and put them higher, and DFT didn't calculate them, so one may still be lower."]}, "run_times": {"this_property": ["Our DFT code, r²SCAN single point with band energies, 2 runs (6 atoms, 405 k-points): 13 s (bands at 56 k-points) and 15 s (bands at 120 k-points) on 4 vCPUs (AMD EPYC).", "Our DFT code, r²SCAN single point with band energies, 10 runs (6 atoms, 405 k-points): from 8 s (bands at 308 k-points) to 33 s (bands at 2,610 k-points) on 16 vCPUs (AMD EPYC), summing to 2.6 min.", "BoltzTraP2, band interpolation and Boltzmann transport, 5 runs (6 atoms, 6 bands): from 6 s (120 irreducible k-points) to 29 s (1,911 irreducible k-points) on 4 vCPUs (AMD EPYC), summing to 58 s.", "BoltzTraP2, band interpolation and Boltzmann transport (6 atoms, 6 bands, 5,220 irreducible k-points): 4.3 min on 32 vCPUs (AMD EPYC).", "Together these used 3.1 vCPU-hours."]}}